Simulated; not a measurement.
{"formula": "ZnMnS2", "space_group": "P3m1", "property": "lattice thermal conductivity", "of": {"temperature_K": 300}, "method": {"name": "the phonons' Boltzmann equation with three-phonon, four-phonon and isotope scattering but none by spins, and wave-like tunnelling between branches, on forces from r²SCAN", "program": "The DFT code, phono3py 4.13 and FourPhonon 1.3, with our own scripts for the force constants", "known_error": "In our test of r²SCAN near 300 K on 44 crystals that are bonded in three dimensions, it lay typically 13% above single crystals' measured values and 50% above polycrystals', and one in ten was off by a factor of 2. None of those was a metal or a magnet, or held hydrogen."}, "notes": ["The conductivity is a mean over directions, for the perfect lattice as it is at 0 K, whether or not that survives to this temperature.", "The force constants were fitted to the forces in 54 randomly displaced supercells, with Born charges found by perturbation theory with PBEsol+U, on the crystal as relaxed in that, with a U of 3.9 eV on Mn.", "The strongest bonds set the cubic forces' share, which says little of a loosely held atom.", "The carriers' medians are weighted by the heat that each mode carries, and that of the free path needn't be the product of the other two. These medians follow whichever modes still carry the heat, so more scattering can raise them.", "Branches are counted from the lowest at each wavevector.", "The phonons' mesh has 3,971 wavevectors, and a listed mode's share of the heat is that of all its equivalent wavevectors together. The modes nearest Γ also stand for the longer waves that the mesh misses, so their shares, and those of the lowest frequencies, depend on the mesh. The four-phonon rates are sampled at random, so the lifetime and share of a mode that is scattered mostly that way can be far off.", "The grains' walls are taken to scatter every phonon. The values by axis within one grain include tunnelling.", "The crystal is taken as perfectly ordered, and any mixing of its elements on one kind of site, as in a solid solution, would usually lower the conductivity, and greatly if their masses differ widely.", "An element's sites are numbered in the order in which the structure lists them.", "The heat capacity and the diffusivity too are the vibrations' alone.", "Wavevectors q are in the reciprocal axes of the conventional cell.", "The remaining notes are on the crystal's structure and ground state.", "r²SCAN can choose the wrong magnetic order, or give one to a crystal that really has none."], "caution": "The crystal's structure or ground state is in some doubt; see the notes after the results.", "structure": {"cell": {"a": 3.851, "c": 6.393}, "sites": [["Zn", "1a", 0, 0, 0], ["Mn", "1b", "1/3", "2/3", 0.4988], ["S", "1a", 0, 0, 0.6338], ["S", "1b", "1/3", "2/3", 0.1204]], "relaxed_in": "r²SCAN", "starting_structure": "a calculated one from the Materials Project"}, "values": {"conductivity_W_per_m_K": 20, "conductivity_by_axis_W_per_m_K": {"a": 20, "b": 20, "c": 19}, "isotopically_pure_conductivity_W_per_m_K": 20, "conductivity_in_100_nm_grains_W_per_m_K": 7.8, "conductivity_by_axis_within_one_100_nm_grain_W_per_m_K": {"a": 8.1, "b": 8.1, "c": 7.1}, "frequency_below_which_heat_is_carried_in_100_nm_grains_cm-1": {"50%": 67, "90%": 133}, "percent_of_heat_by_the_lowest_three_branches_in_100_nm_grains": 69, "lattice_thermal_diffusivity_mm2_per_s": 11, "isochoric_heat_capacity_MJ_per_m3_K": 1.83, "heat_carriers": {"median_free_path_nm": 190, "median_speed_km_per_s": 2.4, "median_lifetime_ps": 85, "percent_of_heat_capacity_that_carries_half_the_heat": 1.3}, "frequency_below_which_heat_is_carried_cm-1": {"50%": 52, "90%": 99}, "percent_of_heat_by_frequency_cm-1": {"0 to 20": 8, "20 to 40": 25, "40 to 60": 32, "60 to 80": 19, "80 to 100": 7, "100 to 120": 3, "120 to 140": 3, "over 140": 3}, "percent_of_heat_by_branch": {"1": 30, "2": 30, "3": 24, "4": 6, "5": 10, "6": 1, "7 to 12": 0}, "modes_that_carry_the_most_heat": [{"branch": 3, "at": "q = (1/19, 0, 1/11)", "equivalent_wavevectors": 6, "frequency_cm-1": 36, "speed_km_per_s": 5.1, "lifetime_ps": 170, "percent_of_heat": 2.6}, {"branch": 3, "at": "q = (1/19, 1/19, 1/11)", "equivalent_wavevectors": 12, "frequency_cm-1": 52, "speed_km_per_s": 4.9, "lifetime_ps": 110, "percent_of_heat": 2.6}, {"branch": 3, "at": "q = (1/19, 0, 0)", "equivalent_wavevectors": 6, "frequency_cm-1": 26, "speed_km_per_s": 5.0, "lifetime_ps": 140, "percent_of_heat": 2.5}, {"branch": 3, "at": "q = (0, 1/19, 1/11)", "equivalent_wavevectors": 6, "frequency_cm-1": 37, "speed_km_per_s": 5.1, "lifetime_ps": 150, "percent_of_heat": 2.4}, {"branch": 2, "at": "q = (1/19, 0, 0)", "equivalent_wavevectors": 6, "frequency_cm-1": 14, "speed_km_per_s": 2.5, "lifetime_ps": 480, "percent_of_heat": 2.2}, {"branch": 1, "at": "q = (1/19, 0, 0)", "equivalent_wavevectors": 6, "frequency_cm-1": 13, "speed_km_per_s": 2.4, "lifetime_ps": 470, "percent_of_heat": 2.0}, {"branch": 3, "at": "q = (1/19, 0, 2/11)", "equivalent_wavevectors": 6, "frequency_cm-1": 58, "speed_km_per_s": 5.3, "lifetime_ps": 110, "percent_of_heat": 1.4}, {"branch": 3, "at": "q = (1/19, 1/19, 0)", "equivalent_wavevectors": 6, "frequency_cm-1": 45, "speed_km_per_s": 4.8, "lifetime_ps": 110, "percent_of_heat": 1.4}], "heat_capacity_weighted_anharmonic_linewidth_percent_of_frequency": 1.7, "cubic_forces_at_classical_thermal_displacements_percent_of_harmonic": 22, "four_phonon_percent_of_heat_carrying_phonons_scattering": 24, "tunnelling_percent_of_conductivity": 0}, "ground_state": {"method": "r²SCAN", "program": "dft", "energy_above_hull_meV_per_atom": 17, "magnetic_order": "antiferromagnetic"}, "notes_on_the_results": {"notes": ["The forces are those of the antiferromagnetic state that was calculated, at 0 K. Its spins then have less symmetry than the crystal, so the fit averages the force constants over their domains, and misses the harmonic forces by 2.9%. Heat that the spins carry is left out, and so is their scattering of phonons. That scattering would lower the lattice's part, above all where the spins are disordered. In our test at 300 K, MnF₂, MnO and MnTe, and NiO and Fe₂O₃ with a U, came out at 0.7 to 1.4 times their measured conductivities, but Cr₂O₃ at 3.4 times.", "The conductivity would be 36% higher without four-phonon scattering, and unchanged in the relaxation-time approximation.", "Our own correction for the longest sound waves, which phono3py's mesh samples poorly, gives 8% of the conductivity.", "By the fitted force constants, the lowest optical mode at Γ is 67 cm⁻¹, moving the atoms mostly perpendicular to c, with 36% of its kinetic energy on Mn, 35% on Zn and 29% on S (17% on S1 and 12% on S2); and the lowest mode of the waves that double the cell, at A, is 47 cm⁻¹, moving the atoms mostly perpendicular to c, with 48% of its kinetic energy on Zn, 31% on S (19% on S2 and 12% on S1) and 21% on Mn. A mode can be low because its atoms are heavy, so these shares needn't show which atom is held most loosely.", "A separate calculation of its harmonic spectrum, by frozen waves, found no imaginary mode at its own wavevectors.", "The remaining notes are on the crystal's structure and ground state.", "A non-collinear magnetic order, of which none was calculated, is likely to be lower.", "In its magnetic order, a distortion strains the crystal by up to 0.2% and shifts atoms by up to 0.02 Å, which is averaged out in the structure that is given.", "Without a U, the gap in r²SCAN of a compound with moments on an open d shell can be several times too narrow."]}, "run_times": {"this_property": ["Drawing of randomly displaced supercells: 2 s on 4 vCPUs (AMD EPYC).", "r²SCAN single point, 58 runs (spin-polarised): from 16 s (64 atoms, 4 k-points) to 67 s (80 atoms, 9 k-points) on 16 vCPUs (AMD EPYC), summing to 31 min.", "PBEsol+U single point (16 atoms, 36 k-points, spin-polarised): 15 s on 4 vCPUs (AMD EPYC).", "PBEsol+U single point (16 atoms, 108 k-points, spin-polarised): 15 s on 16 vCPUs (AMD EPYC).", "PBEsol+U relaxation (16 atoms, 36 k-points, spin-polarised, 5 steps): 9 s on 16 vCPUs (AMD EPYC).", "PBEsol+U single point with band energies, 3 runs (16 atoms, 108 k-points, spin-polarised): from 10 s (bands at 5 k-points) to 28 s (bands at 73 k-points) on 16 vCPUs (AMD EPYC), summing to 54 s.", "PBEsol+U DFPT permittivity and Born charges with their ground state (16 atoms, 48 k-points, further k-points of its own for the field's response, spin-polarised): 58 s on 16 vCPUs (AMD EPYC).", "phono3py and FourPhonon, phonon Boltzmann transport with three-phonon scattering and randomly sampled four-phonon processes, after a fit of force constants to given forces (4 atoms, 3,971 three-phonon q-points): 5.2 min on 16 vCPUs (AMD EPYC).", "Together these used 10 vCPU-hours."]}}